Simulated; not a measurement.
{"formula": "Y2Fe2Rh2IrB4", "space_group": "Fmmm", "property": "Bader charges", "method": {"name": "r²SCAN, with Bader's analysis of the density", "program": "our DFT code", "known_error": "In our tests on over 100 crystals, our DFT code's and VASP's mean charges of an element differed by 0.01 e in the median, and by about 0.3 e at most, in perchlorates, where our DFT code's match a calculation with all the electrons."}, "notes": ["A Bader charge is not an oxidation state: in a salt it's usually smaller, and in an alloy it also counts how the atoms share the space.", "Our own script averages the atoms' charges, and gives any maximum of the density on a bond between two like atoms of a non-metal or metalloid to those atoms.", "Electrons between the atoms, as in an electride, count as an atom's unless the density has a maximum there.", "The values leave out spin–orbit coupling.", "The remaining notes are on the crystal's structure and ground state.", "r²SCAN puts the magnetic metals Cr, Fe and Co too low in energy beside many of their compounds, so one that has been made can seem unstable, most of all where that element is among its competing phases.", "r²SCAN can give a metal moments that are too large, or that the real one lacks, and can choose the wrong order."], "values": {"mean_charges_e": {"Y": 1.76, "Fe": 0.24, "Rh": -0.78, "Ir": -1.21, "B": -0.31}, "mean_basin_volumes_Å3": {"Y": 14.7, "Fe": 12.1, "Rh": 17.2, "Ir": 21.0, "B": 9.2}}, "structure": {"cell": {"a": 5.294, "b": 9.668, "c": 11.393}, "sites": [["Y", "8i", 0, 0, 0.3574], ["Fe", "8e", 0.25, 0.25, 0], ["Rh", "8f", 0.25, 0.25, 0.25], ["Ir", "4a", 0, 0, 0], ["B", "16m", 0, 0.1638, 0.1264]], "relaxed_in": "r²SCAN", "starting_structure": "a calculated one from the Open Quantum Materials Database"}, "ground_state": {"method": "r²SCAN", "program": "our DFT code", "energy_above_hull_meV_per_atom": 60, "magnetic_order": "antiferromagnetic"}, "run_times": {"this_property": ["Our DFT code, r²SCAN single point with Bader charges (22 atoms, 384 k-points, spin-polarised): 67 s on 16 vCPUs (Intel Xeon)."]}}